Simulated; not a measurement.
{"formula": "ZrPTe", "space_group": "Immm", "property": "Bader charges", "method": {"name": "r²SCAN, with Bader's analysis of the density", "program": "our DFT code", "known_error": "In our tests on over 100 crystals, our DFT code's and VASP's mean charges of an element differed by 0.01 e in the median, and by about 0.3 e at most, in perchlorates, where our DFT code's match a calculation with all the electrons."}, "notes": ["A Bader charge is not an oxidation state: in a salt it's usually smaller, and in an alloy it also counts how the atoms share the space.", "Our own script averages the atoms' charges, and gives any maximum of the density on a bond between two like atoms of a non-metal or metalloid to those atoms.", "Electrons between the atoms, as in an electride, count as an atom's unless the density has a maximum there.", "The values leave out spin–orbit coupling."], "caution": "The crystal's structure or ground state is in some doubt; see the notes after the results.", "values": {"mean_charges_e": {"Zr": 1.73, "P": -0.93, "Te": -0.8}, "mean_basin_volumes_Å3": {"Zr": 14.0, "P": 23.7, "Te": 32.4}}, "structure": {"cell": {"a": 3.687, "b": 5.722, "c": 13.287}, "sites": [["Zr", "4i", 0, 0, 0.3772], ["P", "4g", 0, 0.3063, 0], ["Te", "4j", 0.5, 0, 0.2013]], "relaxed_in": "r²SCAN", "starting_structure": "a calculated one from the Alexandria database"}, "ground_state": {"method": "r²SCAN", "program": "our DFT code", "energy_above_hull_meV_per_atom": 19, "magnetic_order": "none"}, "notes_on_the_results": {"notes": ["The remaining notes are on the crystal's structure and ground state.", "The ground state's bands, in r²SCAN, touch or overlap only slightly, and that functional can close a real gap."]}, "run_times": {"this_property": ["Our DFT code, r²SCAN single point with Bader charges (6 atoms, 800 k-points): 20 s on 4 vCPUs (AMD EPYC)."]}}